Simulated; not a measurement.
{"formula": "Rh2IrZn9", "space_group": "P-1", "property": "relaxed structure and formation energy", "method": {"name": "r²SCAN", "program": "dft", "known_error": "On alloys and other crystals with few anions or none in our tests, it missed measured formation enthalpies by 0.05 eV per atom and volumes by 1.5% on average. Its competing phases and elements may have used any of our builds. Put on one zero, their energies agreed within 0.13 meV per atom in nine of ten, but about one magnetic run in fifty ended in another state."}, "notes": ["DFT took every step of the relaxation. No distortion of lower symmetry was looked for, except any that an order of spins or orbitals brings, so the crystal may be unstable against one.", "The values with spin–orbit coupling rest on a further run, with no atom moved. All the others leave it out.", "The hull is built from a list of measured and predicted phases of these elements, in the same method. Most of those were relaxed by a learned potential and then loosely by DFT, which in a few left the potential's cell as it was.", "In our tests the cohesive energies of 22 transition metals missed by 0.4 eV per atom on average, and a compound carries its elements' errors in proportion.", "The states at the Fermi level are averaged over about 0.1 eV.", "A label such as Zn1 counts that element's sites, in the structure's order.", "The formation energy is relative to fcc Rh, fcc Ir and hcp Zn.", "Our list of phases has no other structure of this formula, so none was compared."], "caution": "Some of these results are doubtful; see the notes after them.", "structure": {"cell": {"a": 4.58, "b": 4.796, "c": 7.913, "alpha": 89.88, "beta": 107.08, "gamma": 97.45}, "sites": [["Rh", "2i", 0.4947, 0.2521, 0.5998], ["Ir", "1a", 0, 0, 0], ["Zn", "1g", 0, 0.5, 0.5], ["Zn", "2i", 0.003, 0.5055, 0.1627], ["Zn", "2i", 0.0108, 0.9946, 0.3383], ["Zn", "2i", 0.4906, 0.247, 0.2625], ["Zn", "2i", 0.4955, 0.2398, 0.9206]], "relaxed_in": "r²SCAN", "before_relaxation": {"source": "a calculated one from the Alexandria database", "space_group": "P-1", "cell": {"a": 4.607, "b": 4.865, "c": 7.995, "alpha": 90.95, "beta": 105.21, "gamma": 96.99}, "sites": [["Rh", "2i", 0.492, 0.2534, 0.5974], ["Ir", "1a", 0, 0, 0], ["Zn", "1g", 0, 0.5, 0.5], ["Zn", "2i", 0.0056, 0.5064, 0.1632], ["Zn", "2i", 0.0121, 0.992, 0.3382], ["Zn", "2i", 0.4905, 0.2456, 0.2613], ["Zn", "2i", 0.4952, 0.2377, 0.9196]]}}, "values": {"formation_energy_eV_per_atom": -0.255, "energy_above_hull_meV_per_atom": 94, "cohesive_energy_eV_per_atom": 2.86, "band_gap_eV": 0.0, "states_at_fermi_level_per_eV_per_atom": 0.36, "unenhanced_sommerfeld_coefficient_mJ_per_K2_per_mol_of_atoms": 0.86, "density_g_per_cm3": 9.95, "volume_Å3_per_atom": 13.72, "magnetic_order": "none", "formation_energy_with_spin_orbit_eV_per_atom": -0.252, "band_gap_with_spin_orbit_eV": 0.0, "states_at_fermi_level_with_spin_orbit_per_eV_per_atom": 0.36, "dimensions_of_bonding": 3, "is_polar": false, "nearest_neighbours_Å": {"Rh–Zn": 2.54, "Zn–Zn": 2.57, "Ir–Zn": 2.62}, "neighbours": {"Rh": "10 Zn at 2.54 to 2.78 Å and 2 Rh at 2.86 and 2.90 Å [cuboctahedron]", "Ir": "12 Zn at 2.62 to 2.74 Å [cuboctahedron]", "Zn1": "4 Rh (2 at 2.61 and 2 at 2.78 Å) and 8 Zn (4 at 2.67, 2 at 2.69 and 2 at 2.76 Å) [cuboctahedron]", "Zn2": "9 Zn at 2.57 to 2.83 Å, 1 Rh at 2.64 Å and 2 Ir at 2.70 and 2.74 Å [cuboctahedron]", "Zn3 and Zn4": "8 Zn at 2.59 to 2.86 Å, 3 Rh at 2.61 to 2.71 Å and 1 Ir at 2.66 to 2.71 Å [cuboctahedron]", "Zn5": "1 Rh at 2.54 Å, 9 Zn at 2.62 to 2.86 Å and 2 Ir at 2.62 and 2.65 Å [cuboctahedron]"}, "shortest_distances_of_other_pairs_Å": {"Rh–Ir": 3.64}, "lowest_mixture_of_other_formulas": [{"formula": "RhZn3", "space_group": "I4/mmm", "share_of_atoms": 0.667, "formation_energy_eV_per_atom": -0.386, "structure_is_from": "Alexandria"}, {"formula": "Ir3Zn10", "space_group": "Cm", "share_of_atoms": 0.25, "formation_energy_eV_per_atom": -0.266, "structure_is_by_analogy": true}, {"formula": "Ir4Zn9", "space_group": "I4/mmm", "share_of_atoms": 0.083, "formation_energy_eV_per_atom": -0.305, "structure_is_from": "our own calculations"}], "energy_above_that_mixture_meV_per_atom": 94, "lower_form_from_a_second_start": {"space_group": "P2/m", "cell": {"a": 6.001, "b": 3.701, "c": 7.847, "beta": 110.2}, "sites": [["Rh", "2m", 0.3102, 0, 0.5875], ["Ir", "1b", 0, 0.5, 0], ["Zn", "1f", 0, 0.5, 0.5], ["Zn", "2m", 0.0064, 0, 0.2474], ["Zn", "2m", 0.3328, 0, 0.0928], ["Zn", "2n", 0.3248, 0.5, 0.8321], ["Zn", "2n", 0.3471, 0.5, 0.3408]]}}, "notes_on_the_results": {"notes": ["Started from a learned potential's guess instead, DFT relaxes the crystal into another form, with space group P2/m and 13.63 Å³ per atom, which is 44 meV per atom lower, and which the energy above the hull doesn't count.", "Neighbours in that form: Rh has 11 Zn at 2.55 to 2.74 Å and 1 Rh at 3.04 Å [cuboctahedron]. Ir has 12 Zn at 2.63 to 2.76 Å [cuboctahedron]. Zn1 has 4 Rh at 2.55 Å and 8 Zn (2 at 2.66, 4 at 2.72 and 2 at 2.77 Å) [cuboctahedron]. Zn2 has 8 Zn at 2.63 to 2.74 Å, 2 Rh at 2.64 and 2.66 Å and 2 Ir at 2.67 Å [cuboctahedron]. Zn3 has 2 Ir at 2.63 Å, 9 Zn at 2.64 to 2.86 Å and 1 Rh at 2.68 Å [cuboctahedron]. Zn4 has 9 Zn at 2.63 to 2.75 Å, 2 Rh at 2.65 Å and 1 Ir at 2.70 Å [cuboctahedron]. Zn5 has 7 Zn at 2.54 to 2.77 Å, 4 Rh (2 at 2.68 and 2 at 2.74 Å) and 1 Ir at 2.76 Å [cuboctahedron]. The shortest Ir–Ir distance is 3.70 Å.", "The other values and the later notes are of the crystal, and not of that form.", "No lower state came from starting with parallel or opposed spins."]}, "run_times": {"relaxation_and_ground_state": ["The learned potential PET-MAD, first guess at the structure, which DFT may not use (12 atoms): 18 s on 4 vCPUs (Intel Xeon).", "r²SCAN single point, 6 runs (12 atoms): from 10 s to 20 s (both of those: 200 k-points, light settings) on 4 vCPUs (Intel Xeon), summing to 84 s.", "r²SCAN single point, 21 runs: from 8 s (12 atoms, 200 k-points, spin-polarised, light settings) to 2.2 min (24 atoms, 112 k-points, spin-polarised, light settings) on 16 vCPUs (Intel Xeon), summing to 10 min.", "r²SCAN relaxation, 5 runs (12 atoms): from 10 s (90 k-points, 5 steps) to 42 s (224 k-points, 8 steps) on 16 vCPUs (Intel Xeon), summing to 1.9 min.", "r²SCAN single point with band energies (12 atoms, 288 k-points, bands at 720 k-points): 27 s on 16 vCPUs (Intel Xeon).", "r²SCAN single point with density of states (12 atoms, 126 k-points, 1,008-point k-mesh for the density of states): 19 s on 16 vCPUs (Intel Xeon).", "r²SCAN+SOC single point with density of states (12 atoms, 126 k-points, 1,008-point k-mesh for the density of states): 1.7 min on 16 vCPUs (Intel Xeon).", "Together these used 4.0 vCPU-hours."]}}